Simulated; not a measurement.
{"formula": "CeMn2Ge2", "space_group": "I4/mmm", "property": "Bader charges", "method": {"name": "r²SCAN, with Bader's analysis of the density", "program": "our DFT code", "known_error": "In our tests on over 100 crystals, our DFT code's and VASP's mean charges of an element differed by 0.01 e in the median, and by about 0.3 e at most, in perchlorates, where our DFT code's match a calculation with all the electrons."}, "notes": ["A Bader charge is not an oxidation state: in a salt it's usually smaller, and in an alloy it also counts how the atoms share the space.", "Our own script averages the atoms' charges, and gives any maximum of the density on a bond between two like atoms of a non-metal or metalloid to those atoms.", "Electrons between the atoms, as in an electride, count as an atom's unless the density has a maximum there.", "The remaining notes are on the crystal's structure and ground state.", "r²SCAN leaves the 4f electron of trivalent Ce at the Fermi level, which can make an insulator a metal. A partly filled 4f shell has several states in r²SCAN, and a calculation can end in one that is up to 0.1 eV per atom above the lowest.", "r²SCAN can give a metal moments that are too large, or that the real one lacks, and can choose the wrong order.", "r²SCAN's large moments on Mn made several metals' volumes over 5% too large in our tests."], "caution": "The crystal's structure or ground state is in some doubt; see the notes after the results.", "structure": {"cell": {"a": 4.132, "c": 11.138}, "sites": [["Ce", "2a", 0, 0, 0], ["Mn", "4d", 0, 0.5, 0.25], ["Ge", "4e", 0, 0, 0.3821]], "relaxed_in": "r²SCAN", "starting_structure": "a calculated one from the Materials Project"}, "values": {"mean_charges_e": {"Ce": 1.47, "Mn": 0.44, "Ge": -1.17}, "mean_basin_volumes_Å3": {"Ce": 21.4, "Mn": 14.3, "Ge": 22.6}}, "ground_state": {"method": "r²SCAN", "program": "our DFT code", "energy_above_hull_meV_per_atom": 0, "magnetic_order": "antiferromagnetic"}, "notes_on_the_results": {"notes": ["The remaining notes are on the crystal's structure and ground state.", "In its magnetic order, a distortion strains the crystal by up to 0.5% and shifts atoms by up to 0.02 Å, which is averaged out in the structure that is given."]}, "run_times": {"this_property": ["Our DFT code, r²SCAN single point with Bader charges (10 atoms, 432 k-points, spin-polarised): 33 s on 16 vCPUs (AMD EPYC)."]}}